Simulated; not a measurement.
{"formula": "Ni2ScSbO6", "space_group": "R3", "property": "surface energy and band edges", "of": {"face": "(1 0 -1 1)", "terminations": ["O, with Sc at 0.44 Å beneath it as cut", "O, with Ni at 0.33 Å, O at 0.79 Å and Sb at 1.19 Å beneath it as cut"]}, "method": {"name": "r²SCAN+U (U = 2.4 eV on Ni) on a slab", "program": "dft"}, "notes": ["The cut breaks 11.8 Ni–O (2.05 to 2.15 Å), 7.9 Sc–O (2.05 to 2.19 Å) and 3.9 Sb–O (2.03 Å) bonds per nm², for the two new faces together.", "The slab's two sides differ, so its energy and stress are their means, and any pair of numbers is in the order of the terminations.", "With a U, the d or f electrons at a face may have several states, and no other was sought.", "The slab is bare and stoichiometric. A learned potential (PET-OMat) chose its cut.", "The values leave out spin–orbit coupling.", "The remaining notes are on the crystal's structure and ground state.", "In our tests on oxides of divalent Mn or Ni, the gap in r²SCAN with a U was mostly too narrow, by up to 1.8 eV.", "r²SCAN+U can choose the wrong magnetic order, or give one to a crystal that really has none."], "caution": "Some of these results are doubtful; see the notes after them.", "structure": {"cell": {"a": 5.174, "c": 14.066}, "sites": [["Ni", "3a", 0, 0, 0], ["Ni", "3a", 0, 0, 0.4951], ["Sc", "3a", 0, 0, 0.2033], ["Sb", "3a", 0, 0, 0.6967], ["O", "9b", 0.0298, 0.3472, 0.7642], ["O", "9b", 0.0375, 0.6667, 0.269]], "relaxed_in": "r²SCAN+U (U = 2.4 eV on Ni)", "starting_structure": "a calculated one from the Materials Project", "slab": {"atoms": 50, "thickness_A": 21.3, "surface_cell": {"a": 5.17, "b": 5.56, "gamma": 117.7}}}, "values": {"mean_surface_energy_J_per_m2": null, "ionisation_energy_eV": null, "electron_affinity_eV": null}, "ground_state": {"method": "r²SCAN+U", "program": "dft", "energy_above_hull_meV_per_atom": 0, "magnetic_order": "ferrimagnetic"}, "notes_on_the_results": {"notes": ["As cut, the slab has an electric field inside, from a polar cut or from charge that passes between its sides, and it wasn't relaxed. Another termination of this face needn't have one. Such a field tilts a slab's levels, and makes its energy depend on its thickness. So its figures are unreliable, and none is given as a value.", "The remaining notes are on the crystal's structure and ground state.", "Its opposed Ni moments are equal, as in an antiferromagnet, and it counts as ferrimagnetic only because no symmetry relates their sites."], "on_the_method": {"known_error": "None applies, since it gives no value."}}, "run_times": {"this_property": ["The learned potential PET-OMat, first guess at the structure, which DFT may not use (10 atoms): 11 s on 4 vCPUs (AMD EPYC).", "The learned potential PET-OMat, screening and relaxations of candidate slabs, 6 runs (at most 96 atoms): from 53 s (1 face) to 3.8 min (14 faces) on 16 vCPUs, summing to 11 min.", "r²SCAN+U single point, 21 runs (spin-polarised): from 16 s (20 atoms, 63 k-points) to 37 min (100 atoms, 64 k-points, cell with vacuum) on 16 vCPUs (AMD EPYC), summing to 1.8 h.", "r²SCAN+U single point, 2 runs (spin-polarised, cell with vacuum): 8.8 min (80 atoms, 70 k-points) and 17 min (100 atoms, 77 k-points) on 32 vCPUs (AMD EPYC).", "r²SCAN+U single point, 4 runs (10 atoms, spin-polarised): from 18 s (96 k-points) to 26 s (112 k-points) on 4 vCPUs (AMD EPYC), summing to 91 s.", "r²SCAN+U single point, 3 runs (spin-polarised): from 53 s (10 atoms, 2,030 k-points) to 15 min (50 atoms, 70 k-points, cell with vacuum) on 16 vCPUs, summing to 17 min.", "r²SCAN+U single point, 2 runs (spin-polarised): 24 s (10 atoms, 120 k-points) and 4.5 min (40 atoms, 12 k-points, cell with vacuum) on 4 vCPUs (Intel Xeon).", "r²SCAN+U relaxation in a fixed cell (40 atoms, 9 k-points, spin-polarised, cell with vacuum, 6 steps): 6 s on one H100 GPU.", "r²SCAN+U relaxation in a fixed cell, 2 runs (50 atoms, spin-polarised, cell with vacuum): 65 s (6 k-points, 6 steps) and 3.2 min (35 k-points, 5 steps) on 16 vCPUs (AMD EPYC).", "r²SCAN+U relaxation in a fixed cell, 2 runs (spin-polarised, cell with vacuum, 6 steps): 69 s (60 atoms, 9 k-points) and 10 min (80 atoms, 35 k-points) on 16 vCPUs (AMD EPYC).", "r²SCAN+U single point with band energies (60 atoms, 12 k-points, bands at 29 k-points, spin-polarised, cell with vacuum): 2.9 min on 16 vCPUs (AMD EPYC).", "r²SCAN+U single point with band energies (10 atoms, 4×4×4 k-mesh, bands at 1 k-point, spin-polarised): 9 s on 4 vCPUs (AMD EPYC).", "HSE06 single point with band energies (10 atoms, 4×4×4 k-mesh, bands at 1 k-point, spin-polarised): 25 s on 16 vCPUs (AMD EPYC).", "HSE06 single point, 2 runs (spin-polarised, cell with vacuum): 2.8 min (40 atoms, 6 k-points) and 9.3 min (50 atoms, 12 k-points) on 16 vCPUs (AMD EPYC).", "Together these used 59 vCPU-hours and 6 s of an H100.", "These runs were for 7 cuts of its faces together."]}}